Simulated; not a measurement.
{"formula": "Zr2(PO4)2(SO4)", "space_group": "Cc", "property": "effective masses", "method": {"name": "r²SCAN without spin–orbit coupling or phonons, as the bare bands' conductivity masses, averaged over each edge's carriers at 300 K", "program": "The DFT code and BoltzTraP2 26.3.1"}, "notes": ["A carrier's mass is the harmonic mean over directions.", "The distance to the next band is the least at one k-point, among the states within 0.1 eV of the edge.", "Values are capped at 50 mₑ. A heavier mass is only rough, and the interpolation's noise can make it far too light.", "Coordinates of k are in the reciprocal axes of the conventional cell.", "The remaining notes are on the crystal's structure and ground state.", "The gap in r²SCAN is typically 20 to 30% too narrow, by our tests."], "caution": "Some of these results are doubtful; see the notes after them.", "structure": {"cell": {"a": 15.466, "b": 8.898, "c": 9.216, "beta": 124.3}, "sites": [["Zr", "4a", 0, 0.2393, 0], ["Zr", "4a", 0.2169, 0.2518, 0.6483], ["P", "4a", 0.1085, 0.033, 0.8243], ["P", "4a", 0.2477, 0.3913, 0.3254], ["S", "4a", 0.4648, 0.1057, 0.8234], ["O", "4a", 0.0387, 0.1336, 0.853], ["O", "4a", 0.0355, 0.0635, 0.1614], ["O", "4a", 0.0579, 0.3274, 0.4793], ["O", "4a", 0.1487, 0.3231, 0.1654], ["O", "4a", 0.1763, 0.0676, 0.4838], ["O", "4a", 0.1766, 0.1316, 0.7917], ["O", "4a", 0.248, 0.3662, 0.4901], ["O", "4a", 0.2494, 0.4394, 0.7962], ["O", "4a", 0.3449, 0.3175, 0.3511], ["O", "4a", 0.3729, 0.1762, 0.8057], ["O", "4a", 0.4616, 0.0566, 0.348], ["O", "4a", 0.4633, 0.1311, 0.6653]], "relaxed_in": "r²SCAN", "starting_structure": "a calculated one from the Materials Project"}, "values": {"electron_mass_mₑ": 8.0, "electron_masses_by_direction_mₑ": {"at 6° from c": 5.8, "at 6° from the normal to the bc plane": 9.1, "along b": 11}, "electron_density_of_states_mass_mₑ": 9.3, "effective_density_of_conduction_states_at_300_K_per_cm3": 7.2e+20, "conduction_bottom_at": "near k = (0.46, 0, −0.28)", "distance_to_the_next_conduction_band_eV": 0.0, "hole_mass_mₑ": 6.1, "hole_masses_by_direction_mₑ": {"along c": 2.3, "along b": 17, "normal to the bc plane": "over 50"}, "hole_density_of_states_mass_mₑ": 8.1, "effective_density_of_valence_states_at_300_K_per_cm3": 5.8e+20, "valence_top_at": "zone-boundary point k = (1, 0, 0)", "distance_to_the_next_valence_band_eV": 0.05}, "ground_state": {"method": "r²SCAN", "program": "dft", "energy_above_hull_meV_per_atom": 0, "magnetic_order": "none"}, "notes_on_the_results": {"notes": ["Holes, whose edge lies at the zone-boundary point k = (1, 0, 0): 2.34 mₑ along c, 16.9 along b and 180 normal to the bc plane, with a harmonic mean of 6.10. Their density-of-states mass, with all bands and valleys, is 8.11 mₑ. At the edge's own wavevector, the next band lies 0.28 eV lower. Among the states within 0.1 eV of the edge, that vertical distance falls to about 0.05 eV."], "on_the_method": {"known_error": "We have no test on bands as narrow as its electrons' and holes', whose masses depend strongly on the functional, and whose real carriers often hop as small polarons."}}, "run_times": {"this_property": ["r²SCAN single point with band energies, 5 runs (34 atoms, 24 k-points): from 24 s (bands at 37 k-points) to 6.3 min (bands at 320 k-points) on 16 vCPUs, summing to 13 min.", "BoltzTraP2, band interpolation and Boltzmann transport (34 atoms, 15 bands, 534 irreducible k-points): 8 s on 4 vCPUs (AMD EPYC).", "Together these used 3.5 vCPU-hours."]}}